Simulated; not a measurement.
{"formula": "Sc2FeRh5", "space_group": "Pbam", "property": "relaxed structure and formation energy", "method": {"name": "r²SCAN", "program": "dft", "known_error": "On magnetic metals in our tests, it missed measured formation enthalpies by 0.08 eV per atom and volumes by 2% on average. Its competing phases and elements may have used any of our builds. Put on one zero, their energies agreed within 0.13 meV per atom in nine of ten, but about one magnetic run in fifty ended in another state."}, "notes": ["A learned potential took the relaxation's first steps, and DFT finished it. No distortion of lower symmetry was looked for, except any that an order of spins or orbitals brings, so the crystal may be unstable against one.", "The hull is built from a list of measured and predicted phases of these elements, in the same method. Most of those were relaxed by a learned potential and then loosely by DFT, which in a few left the potential's cell as it was.", "In our tests the cohesive energies of 22 transition metals missed by 0.4 eV per atom on average, and a compound carries its elements' errors in proportion.", "The states at the Fermi level are averaged over about 0.1 eV.", "A label such as Rh1 counts that element's sites, in the structure's order.", "The formation energy is relative to hcp Sc (ferromagnetic in r²SCAN, unlike the real metal; the moments lower that metal by about 40 meV per Sc atom), ferromagnetic bcc Fe and fcc Rh.", "Our list of phases has no other structure of this formula, so none was compared.", "r²SCAN puts the magnetic metals Cr, Fe and Co too low in energy beside many of their compounds, so one that has been made can seem unstable, most of all where that element is among its competing phases. In our tests, the formation energies of CoSb, Co₂P, Zr₂Co, HfCo₂, FeGe, FeSi and Cr₃Si lay about 0.1 to 0.2 eV per atom above measured ones, but those of Pt's alloys with Cr or Fe (CrPt₃, FePt, FePt₃ and Fe₃Pt) lay about as far below.", "r²SCAN can give a metal moments that are too large, or that the real one lacks, and can choose the wrong order."], "caution": "Some of these results are doubtful; see the notes after them.", "structure": {"cell": {"a": 5.437, "b": 10.659, "c": 4.081}, "sites": [["Sc", "4g", 0.1766, 0.3605, 0], ["Fe", "2b", 0, 0, 0.5], ["Rh", "2d", 0, 0.5, 0.5], ["Rh", "4g", 0.1844, 0.1073, 0], ["Rh", "4h", 0.0725, 0.7574, 0.5]], "relaxed_in": "r²SCAN", "before_relaxation": {"source": "a calculated one from the Alexandria database", "space_group": "Pbam", "cell": {"a": 5.479, "b": 10.747, "c": 4.1}, "sites": [["Sc", "4g", 0.1784, 0.3609, 0], ["Fe", "2b", 0, 0, 0.5], ["Rh", "2d", 0, 0.5, 0.5], ["Rh", "4g", 0.1849, 0.1074, 0], ["Rh", "4h", 0.07, 0.7576, 0.5]]}}, "values": {"formation_energy_eV_per_atom": -0.629, "energy_above_hull_meV_per_atom": 22, "cohesive_energy_eV_per_atom": 5.62, "band_gap_eV": 0.0, "states_at_fermi_level_per_eV_per_atom": 0.72, "unenhanced_sommerfeld_coefficient_mJ_per_K2_per_mol_of_atoms": 1.7, "density_g_per_cm3": 9.27, "volume_Å3_per_atom": 14.78, "magnetic_order": "antiferromagnetic", "kind_of_order_is_decided_in_this_method": true, "net_moment_μB_per_formula_unit": 0.0, "dimensions_of_bonding": 3, "is_polar": false, "nearest_neighbours_Å": {"Fe–Rh": 2.54, "Sc–Rh": 2.69}, "neighbours": {"Sc": "10 Rh at 2.69 to 2.78 Å and 2 Fe at 3.08 Å [cuboctahedron]", "Fe": "8 Rh (4 at 2.54, 2 at 2.62 and 2 at 2.72 Å) and 4 Sc at 3.08 Å [distorted cuboctahedron]", "Rh1": "4 Sc at 2.70 Å, 2 Fe at 2.72 Å and 6 Rh (2 at 2.77 and 4 at 2.90 Å) [cuboctahedron]", "Rh2": "2 Fe at 2.54 Å, 4 Sc (2 at 2.70, 1 at 2.74 and 1 at 2.78 Å) and 7 Rh at 2.86 to 3.04 Å", "Rh3": "1 Fe at 2.62 Å, 4 Sc (2 at 2.69 and 2 at 2.75 Å) and 7 Rh at 2.72 to 2.91 Å [cuboctahedron]"}, "shortest_distances_of_other_pairs_Å": {"Sc–Sc": 3.54}, "lowest_mixture_of_other_formulas": [{"formula": "ScRh3", "space_group": "Pm-3m", "share_of_atoms": 0.5, "formation_energy_eV_per_atom": -0.646, "structure_is_from": "the Materials Project"}, {"formula": "FeRh", "space_group": "Pm-3m", "share_of_atoms": 0.25, "formation_energy_eV_per_atom": -0.235, "structure_is_from": "the Materials Project"}, {"formula": "ScRh", "space_group": "Pm-3m", "share_of_atoms": 0.25, "formation_energy_eV_per_atom": -1.075, "structure_is_from": "the Materials Project"}], "energy_above_that_mixture_meV_per_atom": 22}, "notes_on_the_results": {"notes": ["A non-collinear magnetic order, of which none was calculated, is likely to be lower."]}, "run_times": {"relaxation_and_ground_state": ["The learned potential PET-OMat, first guess at the structure, which DFT may not use (16 atoms): 9 s on 4 vCPUs (AMD EPYC).", "r²SCAN single point, 2 runs (16 atoms): 25 s (140 k-points, light settings) and 35 s (48 k-points, spin-polarised) on 4 vCPUs (Intel Xeon).", "r²SCAN single point, 15 runs (spin-polarised): from 14 s (16 atoms, 160 k-points, light settings) to 2.3 min (32 atoms, 192 k-points) on 16 vCPUs, summing to 13 min.", "r²SCAN relaxation, 3 runs (spin-polarised): from 43 s (16 atoms, 384 k-points, 4 steps) to 1.8 min (16 atoms, 168 k-points, 7 steps) on 16 vCPUs, summing to 3.9 min.", "r²SCAN single point with band energies (32 atoms, 192 k-points, bands at 120 k-points, spin-polarised): 5.2 min on 16 vCPUs (Intel Xeon).", "Together these used 5.9 vCPU-hours."]}}